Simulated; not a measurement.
{"formula": "CuAu3In", "space_group": "Pmmn", "property": "relaxed structure and formation energy", "method": {"name": "r²SCAN", "program": "dft", "known_error": "On alloys and other crystals with few anions or none in our tests, it missed measured formation enthalpies by 0.05 eV per atom and volumes by 1.5% on average. Its competing phases and elements may have used any of our builds. Put on one zero, their energies agreed within 0.13 meV per atom in nine of ten, but about one magnetic run in fifty ended in another state."}, "notes": ["A learned potential took the relaxation's first steps, and DFT finished it. No distortion of lower symmetry was looked for, except any that an order of spins or orbitals brings, so the crystal may be unstable against one.", "The values with spin–orbit coupling rest on a further run, with no atom moved. All the others leave it out.", "The hull is built from a list of measured and predicted phases of these elements, in the same method. Most of those were relaxed by a learned potential and then loosely by DFT, which in a few left the potential's cell as it was.", "In our tests the cohesive energies of 22 transition metals missed by 0.4 eV per atom on average, and a compound carries its elements' errors in proportion.", "The states at the Fermi level are averaged over about 0.1 eV.", "A label such as Au1 counts that element's sites, in the structure's order.", "The formation energy is relative to fcc Cu, fcc Au and tetragonal In."], "structure": {"origin_choice": 2, "cell": {"a": 4.198, "b": 5.518, "c": 7.929}, "sites": [["Cu", "2a", 0.25, 0.25, 0.1256], ["Au", "2b", 0.25, 0.75, 0.0672], ["Au", "4e", 0.25, 0.5004, 0.7421], ["In", "2b", 0.25, 0.75, 0.4358]], "relaxed_in": "r²SCAN", "before_relaxation": {"source": "a calculated one from the Alexandria database", "space_group": "Pmmn", "origin_choice": 2, "cell": {"a": 4.266, "b": 5.669, "c": 7.904}, "sites": [["Cu", "2a", 0.25, 0.25, 0.1282], ["Au", "2b", 0.25, 0.75, 0.0697], ["Au", "4e", 0.25, 0.5001, 0.7452], ["In", "2b", 0.25, 0.75, 0.4366]]}}, "values": {"formation_energy_eV_per_atom": -0.088, "energy_above_hull_meV_per_atom": 52, "cohesive_energy_eV_per_atom": 3.4, "band_gap_eV": 0.0, "states_at_fermi_level_per_eV_per_atom": 0.34, "unenhanced_sommerfeld_coefficient_mJ_per_K2_per_mol_of_atoms": 0.81, "density_g_per_cm3": 13.91, "volume_Å3_per_atom": 18.37, "magnetic_order": "none", "formation_energy_with_spin_orbit_eV_per_atom": -0.097, "band_gap_with_spin_orbit_eV": 0.0, "states_at_fermi_level_with_spin_orbit_per_eV_per_atom": 0.34, "dimensions_of_bonding": 3, "is_polar": false, "nearest_neighbours_Å": {"Cu–Au": 2.6, "Au–In": 2.79}, "neighbours": {"Cu": "8 Au (2 at 2.60, 4 at 2.72 and 2 at 2.80 Å)", "Au1": "4 Cu (2 at 2.60 and 2 at 2.80 Å), 1 In at 2.92 Å and 6 Au (2 at 2.92 and 4 at 2.93 Å)", "Au2": "2 Cu at 2.72 Å, 5 Au at 2.75 to 2.93 Å and 3 In (1 at 2.79 and 2 at 2.88 Å)", "In": "7 Au (2 at 2.79, 4 at 2.88 and 1 at 2.92 Å)"}, "shortest_distances_of_other_pairs_Å": {"In–In": 3.61, "Cu–In": 3.7, "Cu–Cu": 4.0}, "lowest_mixture_of_other_formulas": [{"formula": "CuAu2", "space_group": "I4/mmm", "share_of_atoms": 0.6, "formation_energy_eV_per_atom": -0.046, "structure_is_from": "Alexandria"}, {"formula": "AuIn", "space_group": "Cmcm", "share_of_atoms": 0.4, "formation_energy_eV_per_atom": -0.28, "structure_is_from": "our own calculations"}], "energy_above_that_mixture_meV_per_atom": 52}, "notes_on_the_results": {"notes": ["Another structure of this formula, one from Alexandria in space group P2_1/c, lies 22 meV per atom below the crystal. That structure has a formation energy of −0.109 eV per atom and 17.2 Å³ per atom, and is listed with 20 atoms in its primitive cell. On its own mesh of k-points, that structure's gap is zero in r²SCAN.", "No lower state came from starting with parallel spins."]}, "run_times": {"relaxation_and_ground_state": ["The learned potential PET-MAD, first guess at the structure, which DFT may not use (10 atoms): 11 s on 4 vCPUs (AMD EPYC).", "r²SCAN single point, 5 runs (10 atoms): from 19 s (180 k-points, light settings) to 60 s (490 k-points) on 4 vCPUs (Intel Xeon), summing to 3.0 min.", "r²SCAN relaxation, 2 runs (10 atoms, 5 steps): 12 s (210 k-points) and 16 s (490 k-points) on 16 vCPUs (Intel Xeon).", "r²SCAN single point with band energies (10 atoms, 240 k-points, bands at 220 k-points): 17 s on 16 vCPUs (Intel Xeon).", "r²SCAN single point with density of states (10 atoms, 108 k-points, 864-point k-mesh for the density of states): 16 s on 16 vCPUs (Intel Xeon).", "r²SCAN+SOC single point with density of states (10 atoms, 108 k-points, 864-point k-mesh for the density of states): 46 s on 16 vCPUs (Intel Xeon).", "Together these used 41 vCPU-minutes."]}}